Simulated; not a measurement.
{"formula": "Sm4Si2O7S3", "space_group": "I4_1/amd", "property": "band gap", "method": {"name": "HSE06, without phonons or spin–orbit coupling", "program": "our DFT code", "known_error": "In our tests on six semiconductors with 4f electrons in the core, HSE06's gap was narrower than the measured one, mostly an edge of absorption, by 0.35 eV on average and by up to 0.6."}, "notes": ["Real 4f levels can lie within the gap, and absorb light below it.", "The remaining notes are on the crystal's structure and ground state.", "Sm is calculated as trivalent, with its 4f electrons held in the core, so their moment and levels are left out. Its PAW file is pslibrary's, regenerated with an added f projector that was set by agreement with VASP.", "Sm's empty 4f level may really lie below the conduction band, and narrow the gap."], "structure": {"origin_choice": 2, "cell": {"a": 11.843, "c": 13.957}, "sites": [["Sm", "16g", 0.1717, 0.4217, 0.875], ["Sm", "16h", 0, 0.0129, 0.3418], ["Si", "16h", 0, 0.1253, 0.097], ["O", "8e", 0, 0.25, 0.1465], ["O", "16h", 0, 0.0208, 0.174], ["O", "32i", 0.1202, 0.1091, 0.0427], ["S", "4a", 0, 0.75, 0.125], ["S", "4b", 0, 0.25, 0.375], ["S", "16f", 0.3521, 0, 0]], "relaxed_in": "r²SCAN", "starting_structure": "a measured one from the Crystallography Open Database"}, "values": {"band_gap_eV": 3.6, "gap_type": "direct", "valence_top_at": "Γ", "conduction_bottom_at": "Γ", "least_direct_gap_eV": 3.6}, "ground_state": {"method": "r²SCAN", "program": "our DFT code", "energy_above_hull_meV_per_atom": 0, "band_gap_eV": 3.04, "magnetic_order_without_4f_moments": "none"}, "run_times": {"this_property": ["Our DFT code, HSE06 single point with band energies (64 atoms, 2×2×2 k-mesh, bands at 2 k-points): 6.6 min on 32 vCPUs (AMD EPYC)."]}}